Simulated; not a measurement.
{"material": "amorphous Al₅₂Si₃₁B₁₇ oxide", "family": "silicate glasses and oxynitrides", "design": {"base": "Al", "second": "Si", "second_percent": 31, "third": "B", "third_percent": 17, "fourth": null, "fourth_percent": 0, "nitrogen": 0}, "nominal_atomic_percent": {"Al": 19.59, "B": 6.4, "O": 62.34, "Si": 11.68}, "method": "One cell of this glass, which learned potentials quenched from the melt and DFT then relaxed. One cell's values scatter about the glass's. Springs kept the hot anions from pairing. So fast a quench leaves more disorder than a real glass has, and the composition may really crystallise or unmix. VASP then calculated the cells in r²SCAN+rVV10 at one k-point, without spin. A cell counts as relaxed if no force is over 0.15 eV/Å. A learned potential proposes how the ions follow a strain or a field, and directions in which it slides are pinned. That can leave one cell's modulus a fifth too high. The moduli are Voigt's averages, an upper bound. Neighbours are counted within 1.32 times the cation's usual distance to its three nearest anions, and their means are over the cations. The mean bond length averages each kind of bond's median. The formation energy is from the elements' crystals and molecules, whose runs had their own cutoff and k-meshes, with no correction. The electrons' responses are plain r²SCAN's. The spectrum is of independent electrons on a finer mesh, with the empty bands raised by HSE06's shift. Tauc's line is fitted where α is 30,000 to 200,000 per cm, and no gap is given where it ends well below the cells' lowest transitions. The index is at 633 nm, from ε∞ in a finite field, with that spectrum's dispersion.", "check_against_measurements": {"summary": "Against measurements on dense films and bulk glasses of oxides and oxynitrides, this method's mean error, and its root-mean-square error in a change, were: density 1% low and 5% (45 cases); Young's modulus 18% low and 21% (29 cases); index 1% high and 3% (34 cases); dielectric constant κ 3% low and 37% (76 cases); Tauc gap 13% low and 23% (31 cases, and 1 with no value). Over amorphous materials of all sorts, they were 1% high and 2% for 50 bond lengths, and 1% high and 13% for 53 coordination numbers. No formation energy or thermal conductivity was compared.", "properties": {"density": {"bar": "met", "least_change_taken_as_resolved": "12%"}, "Young's modulus": {"bar": "missed, with an error in a change of 21% (23% among films), against a bar of 11% and 64% for predicting no change", "least_change_taken_as_resolved": "26%"}, "refractive index": {"bar": "missed, with an error in a change of 4.1% among films, against a bar of 3.5% and 19% for predicting no change", "least_change_taken_as_resolved": "7%"}, "dielectric constant κ": {"bar": "missed, with an error in a change of 37% (45% among films), against a bar of 15% and 90% for predicting no change", "least_change_taken_as_resolved": "45%"}, "Tauc gap": {"bar": "missed, with an error in a change of 23%, against a bar of 9% and 39% for predicting no change", "least_change_taken_as_resolved": "26%"}, "mean bond length": {"bar": "missed, with an error in a change of 2.7% among films, against a bar of 2% and 22% for predicting no change", "least_change_taken_as_resolved": "4%"}, "mean coordination number": {"bar": "missed, with an error in a change of 13% (15% among films), against a bar of 10% and 69% for predicting no change", "least_change_taken_as_resolved": "17%"}}}, "atoms_in_the_cell": {"Al": 19, "B": 7, "O": 63, "Si": 12}, "density_g_per_cm3": 2.721, "youngs_modulus_gpa": 109.901, "mean_coordination": 4.184, "mean_bond_length_angstrom": 1.7, "formation_energy_ev_per_atom": -2.986, "static_dielectric_constant": 6.238, "refractive_index": 1.589, "tauc_gap_ev": 6.339, "bulk_modulus_gpa": 67.75, "shear_modulus_gpa": 44.688, "electronic_dielectric_constant": 2.493, "hse06_gap_between_levels_at_gamma_ev": 6.029, "failures": [], "structure_from_the_learned_potential": {"cubic_cell_side_angstrom": 10.579, "positions_angstrom": {"Al": [[1.286, 3.888, 9.346], [0.634, 2.365, 7.14], [5.163, 6.09, 1.998], [9.312, 5.53, 8.733], [6.484, 10.009, 8.481], [2.182, 5.485, 0.753], [1.493, 9.59, 7.271], [6.104, 8.609, 2.351], [8.731, 2.9, 3.254], [6.957, 0.709, 2.563], [3.734, 9.053, 9.192], [0.369, 7.103, 1.778], [7.631, 1.339, 6.888], [6.429, 4.815, 7.075], [2.764, 9.739, 4.415], [10.107, 3.996, 1.116], [5.036, 0.517, 0.588], [7.999, 2.452, 0.763], [6.407, 6.758, 5.043]], "B": [[5.492, 7.573, 7.656], [2.614, 2.176, 0.572], [0.178, 5.499, 5.605], [3.631, 4.307, 2.855], [1.369, 1.191, 5.19], [3.985, 2.967, 6.093], [2.575, 4.726, 7.004]], "O": [[3.612, 4.289, 6.222], [4.965, 4.344, 3.185], [10.525, 6.715, 8.416], [2.669, 3.511, 3.344], [7.376, 9.639, 3.326], [1.608, 1.242, 0.647], [7.786, 0.212, 5.586], [4.614, 7.688, 1.402], [3.896, 1.865, 0.66], [6.433, 4.902, 5.129], [2.064, 5.64, 9.57], [1.058, 2.572, 5.215], [0.516, 7.713, 3.337], [8.87, 3.743, 4.766], [5.274, 10.087, 9.713], [10.251, 4.467, 9.807], [7.164, 3.058, 6.644], [7.938, 6.13, 9.821], [7.121, 7.981, 1.081], [7.603, 7.957, 5.233], [3.166, 9.503, 0.247], [9.725, 9.311, 4.814], [6.621, 1.348, 0.845], [1.845, 3.752, 7.666], [2.014, 8.279, 8.516], [8.066, 0.306, 8.368], [8.467, 3.944, 1.804], [1.201, 0.743, 6.491], [3.452, 5.328, 1.957], [10.355, 9.562, 7.694], [7.536, 3.487, 9.973], [2.266, 6.034, 7.105], [0.053, 3.145, 2.817], [6.344, 8.604, 7.529], [0.778, 2.086, 8.942], [3.542, 1.954, 6.856], [9.413, 2.315, 6.998], [9.791, 2.326, 0.382], [0.973, 5.076, 4.554], [8.328, 8.706, 9.426], [5.771, 4.83, 8.672], [5.836, 7.047, 3.396], [4.104, 10.259, 5.401], [8.576, 1.377, 2.375], [3.252, 10.203, 7.829], [8.221, 5.055, 7.357], [10.137, 10.497, 10.089], [4.498, 7.578, 8.566], [10.363, 4.564, 6.548], [6.832, 2.504, 3.559], [5.929, 5.24, 0.741], [2.992, 8.944, 2.944], [5.787, 0.68, 7.335], [1.612, 8.807, 5.562], [0.604, 5.349, 1.556], [4.892, 2.66, 5.15], [2.018, 7.318, 1.069], [1.805, 0.591, 4.121], [9.688, 7.498, 0.722], [5.69, 6.529, 6.693], [5.408, 10.262, 2.13], [2.173, 3.531, 0.29], [10.397, 6.804, 5.685]], "Si": [[0.234, 8.135, 4.829], [8.099, 9.421, 4.805], [1.127, 3.609, 3.899], [8.808, 3.752, 6.377], [6.682, 4.832, 9.991], [1.537, 6.738, 8.428], [9.318, 9.862, 8.839], [5.915, 3.57, 4.307], [3.169, 8.445, 1.451], [8.252, 7.603, 0.069], [4.255, 0.458, 6.794], [0.277, 1.324, 10.321]]}}, "structure_relaxed_by_dft": {"cubic_cell_side_angstrom": 10.567, "positions_angstrom": {"Al": [[1.283, 3.885, 9.329], [0.626, 2.369, 7.13], [5.154, 6.082, 2.001], [9.297, 5.529, 8.716], [6.493, 10.001, 8.487], [2.177, 5.476, 0.748], [1.497, 9.584, 7.259], [6.088, 8.605, 2.351], [8.732, 2.892, 3.247], [6.948, 0.712, 2.568], [3.727, 9.042, 9.185], [0.369, 7.098, 1.766], [7.622, 1.344, 6.886], [6.409, 4.813, 7.07], [2.778, 9.725, 4.408], [10.093, 3.998, 1.108], [5.032, 0.527, 0.59], [7.986, 2.449, 0.759], [6.401, 6.746, 5.037]], "B": [[5.482, 7.567, 7.651], [2.617, 2.179, 0.574], [0.178, 5.498, 5.604], [3.629, 4.299, 2.852], [1.369, 1.184, 5.186], [3.987, 2.964, 6.089], [2.577, 4.727, 6.997]], "O": [[3.626, 4.291, 6.227], [4.968, 4.335, 3.172], [10.507, 6.718, 8.413], [2.67, 3.501, 3.342], [7.355, 9.63, 3.33], [1.609, 1.244, 0.654], [7.783, 0.22, 5.583], [4.612, 7.679, 1.391], [3.902, 1.879, 0.66], [6.429, 4.898, 5.116], [2.063, 5.632, 9.554], [1.057, 2.569, 5.213], [0.507, 7.702, 3.327], [8.86, 3.737, 4.756], [5.273, 10.079, 9.71], [10.234, 4.464, 9.79], [7.142, 3.061, 6.639], [7.917, 6.125, 9.804], [7.111, 7.975, 1.088], [7.599, 7.942, 5.234], [3.154, 9.498, 0.245], [9.717, 9.307, 4.805], [6.616, 1.348, 0.844], [1.837, 3.746, 7.65], [2.016, 8.281, 8.513], [8.069, 0.311, 8.36], [8.455, 3.937, 1.799], [1.203, 0.738, 6.492], [3.442, 5.326, 1.959], [10.348, 9.533, 7.68], [7.531, 3.48, 9.955], [2.249, 6.035, 7.087], [0.056, 3.142, 2.807], [6.326, 8.609, 7.518], [0.778, 2.081, 8.934], [3.55, 1.949, 6.857], [9.393, 2.313, 6.994], [9.777, 2.323, 0.378], [0.977, 5.067, 4.558], [8.298, 8.703, 9.415], [5.745, 4.817, 8.667], [5.818, 7.045, 3.397], [4.121, 10.24, 5.394], [8.578, 1.366, 2.373], [3.261, 10.185, 7.819], [8.201, 5.059, 7.349], [10.14, 10.471, 10.074], [4.497, 7.563, 8.575], [10.342, 4.563, 6.55], [6.829, 2.483, 3.554], [5.932, 5.23, 0.752], [2.992, 8.919, 2.946], [5.796, 0.684, 7.337], [1.617, 8.801, 5.554], [0.599, 5.345, 1.554], [4.882, 2.653, 5.133], [2.014, 7.309, 1.058], [1.814, 0.585, 4.117], [9.674, 7.485, 0.709], [5.684, 6.522, 6.685], [5.394, 10.258, 2.13], [2.16, 3.532, 0.292], [10.391, 6.807, 5.685]], "Si": [[0.238, 8.131, 4.822], [8.09, 9.414, 4.804], [1.127, 3.602, 3.895], [8.79, 3.753, 6.37], [6.668, 4.823, 9.981], [1.533, 6.739, 8.421], [9.312, 9.843, 8.824], [5.915, 3.559, 4.296], [3.165, 8.435, 1.446], [8.232, 7.592, 0.066], [4.268, 0.455, 6.79], [0.277, 1.317, 10.315]]}}, "run_times": ["melt and quench on the learned potential PET-MAD-S 1.6 (with VASP's single points, to correct its pressure), 6 runs (98 to 101 atoms): 6,701 to 7,264 s each on 4 vCPUs (AMD EPYC).", "r²SCAN+rVV10 relaxation in VASP, 6 runs (98 to 101 atoms): 234 to 454 s each on 16 vCPUs (AMD EPYC, Intel Xeon).", "r²SCAN response to a field in VASP, 4 runs (98 to 101 atoms): 705 to 1,541 s each on 16 vCPUs (AMD EPYC).", "r²SCAN+rVV10 force constants in VASP, 4 runs (98 to 101 atoms): 393 to 1,102 s each on 16 vCPUs (AMD EPYC).", "r²SCAN+rVV10 elastic constants in VASP, 6 runs (98 to 101 atoms): 515 to 1,179 s each on 16 vCPUs (AMD EPYC, Intel Xeon).", "HSE06 levels in VASP, 4 runs (98 to 101 atoms): 88 to 120 s each on 16 vCPUs (AMD EPYC, Intel Xeon).", "r²SCAN optical spectrum in VASP, 4 runs (98 to 101 atoms): 367 to 495 s each on 16 vCPUs (AMD EPYC, Intel Xeon)."]}